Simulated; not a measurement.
{"formula": "TiInBi", "space_group": "Ima2", "property": "relaxed structure and formation energy", "method": {"name": "r²SCAN", "program": "our DFT code", "known_error": "On compounds other than oxides and halides in our tests, it missed measured formation enthalpies by 0.06 eV per atom and volumes by 1.6% on average. Its competing phases and elements may have used any of our builds. Put on one zero, their energies agreed within 0.13 meV per atom in nine of ten, but about one magnetic run in fifty ended in another state."}, "notes": ["A learned potential took the relaxation's first steps, and DFT finished it. No distortion of lower symmetry was looked for, except any that an order of spins or orbitals brings, so the crystal may be unstable against one.", "The values with spin–orbit coupling rest on a further run, with no atom moved and the spins started along c. All the others leave it out. In our tests on six compounds, our DFT code and VASP differed by 0.01 eV per atom on average in the coupling's effect on the formation energy.", "The hull is built from a list of measured and predicted phases of these elements, in the same method. Most of those were relaxed by a learned potential and then loosely by DFT, which in a few left the potential's cell as it was.", "In our tests the cohesive energies of 22 transition metals missed by 0.4 eV per atom on average, and a compound carries its elements' errors in proportion.", "Without spin–orbit coupling, which lowers free atoms of Tl, Pb, Bi and Po, the cohesive energy is too high.", "The states at the Fermi level are averaged over about 0.1 eV.", "The formation energy is relative to ω-Ti (lower in r²SCAN than its usual form), tetragonal In and rhombohedral Bi.", "Our list of phases has no other structure of this formula, so none was compared.", "r²SCAN can give a metal moments that are too large, or that the real one lacks, and can choose the wrong order."], "values": {"formation_energy_eV_per_atom": -0.108, "energy_above_hull_meV_per_atom": 107, "cohesive_energy_eV_per_atom": 3.23, "band_gap_eV": 0.0, "states_at_fermi_level_per_eV_per_atom": 0.66, "unenhanced_sommerfeld_coefficient_mJ_per_K2_per_mol_of_atoms": 1.54, "density_g_per_cm3": 8.64, "volume_Å3_per_atom": 23.81, "magnetic_order": "antiferromagnetic", "kind_of_order_is_decided_in_this_method": true, "net_moment_μB_per_formula_unit": 0.0, "formation_energy_with_spin_orbit_eV_per_atom": -0.089, "band_gap_with_spin_orbit_eV": 0.0, "states_at_fermi_level_with_spin_orbit_per_eV_per_atom": 0.67, "dimensions_of_bonding": 3, "is_polar": true, "nearest_neighbours_Å": {"Ti–Ti": 2.83, "Ti–In": 2.97, "Ti–Bi": 3.01}, "neighbours": {"Ti": "2 Ti at 2.83 Å, 4 In (2 at 2.97 and 2 at 2.99 Å) and 4 Bi (2 at 3.01 and 2 at 3.02 Å)", "In": "4 Ti (2 at 2.97 and 2 at 2.99 Å), 7 Bi at 3.26 to 3.81 Å and 4 In (2 at 3.70 and 2 at 3.77 Å)", "Bi": "4 Ti (2 at 3.01 and 2 at 3.02 Å), 7 In at 3.26 to 3.81 Å and 4 Bi (2 at 3.67 and 2 at 3.75 Å)"}, "lowest_mixture_of_other_formulas": [{"formula": "Ti8Bi9", "space_group": "P4/nmm", "share_of_atoms": 0.488, "formation_energy_eV_per_atom": -0.227, "structure_is_from": "the Materials Project"}, {"formula": "Ti2In5", "space_group": "P4/mbm", "share_of_atoms": 0.362, "formation_energy_eV_per_atom": -0.251, "structure_is_from": "the Materials Project"}, {"formula": "InBi", "space_group": "F-43m", "share_of_atoms": 0.149, "formation_energy_eV_per_atom": -0.087, "structure_is_from": "the Materials Project"}], "energy_above_that_mixture_meV_per_atom": 107}, "structure": {"cell": {"a": 5.662, "b": 7.12, "c": 7.088}, "sites": [["Ti", "4a", 0, 0, 0], ["In", "4b", 0.25, 0.1748, 0.3241], ["Bi", "4b", 0.25, 0.6644, 0.1619]], "relaxed_in": "r²SCAN", "before_relaxation": {"source": "a calculated one from the Alexandria database", "space_group": "Ima2", "cell": {"a": 5.754, "b": 6.962, "c": 7.237}, "sites": [["Ti", "4a", 0, 0, 0], ["In", "4b", 0.25, 0.1735, 0.322], ["Bi", "4b", 0.25, 0.6752, 0.1786]]}}, "notes_on_the_results": {"notes": ["The InBi in the mixture lies 63 meV per atom below a measured form, which is in space group P4/nmm (COD 9008957)."]}, "run_times": {"relaxation_and_ground_state": ["The learned potential PET-MAD, first guess at the structure, which DFT may not use (6 atoms): 17 s on 4 vCPUs (AMD EPYC).", "Our DFT code, r²SCAN single point, 6 runs: from 15 s (6 atoms, 4×4×4 k-mesh, spin-polarised) to 86 s (6 atoms, 640 k-points, spin-polarised) on 4 vCPUs (Intel Xeon), summing to 3.5 min.", "Our DFT code, r²SCAN single point, 6 runs (spin-polarised): from 6 s (12 atoms, 108 k-points, light settings) to 46 s (12 atoms, 320 k-points) on 16 vCPUs, summing to 2.2 min.", "Our DFT code, r²SCAN relaxation, 2 runs (spin-polarised): 19 s (6 atoms, 320 k-points, 6 steps) and 46 s (12 atoms, 128 k-points, 4 steps) on 16 vCPUs (Intel Xeon).", "Our DFT code, r²SCAN single point (6 atoms, 6×6×6 k-mesh, spin-polarised, light settings): 5.6 min on 4 vCPUs (Intel Xeon).", "Our DFT code, r²SCAN single point with band energies (12 atoms, 320 k-points, bands at 170 k-points, spin-polarised): 30 s on 16 vCPUs (AMD EPYC).", "Our DFT code, r²SCAN single point with density of states (12 atoms, 64 k-points, 512-point k-mesh for the density of states, spin-polarised): 46 s on 16 vCPUs (Intel Xeon).", "Our DFT code, r²SCAN+SOC single point with density of states (12 atoms, 64 k-points, 512-point k-mesh for the density of states): 33 s on 16 vCPUs (AMD EPYC).", "Together these used 2.0 vCPU-hours."]}}